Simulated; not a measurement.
{"formula": "LiSrRhF6", "space_group": "P312", "property": "relaxed structure and formation energy", "method": {"name": "r²SCAN", "program": "dft", "known_error": "On oxides and halides in our tests, it missed measured formation enthalpies by 0.07 eV per atom and volumes by 1% on average. Its competing phases and elements may have used any of our builds. Put on one zero, their energies agreed within 0.13 meV per atom in nine of ten, but about one magnetic run in fifty ended in another state."}, "notes": ["A learned potential took the relaxation's first steps, and DFT finished it. No distortion of lower symmetry was looked for, except any that an order of spins or orbitals brings, so the crystal may be unstable against one.", "The hull is built from a list of measured and predicted phases of these elements, in the same method. Most of those were relaxed by a learned potential and then loosely by DFT, which in a few left the potential's cell as it was.", "In our tests the cohesive energies of 22 transition metals missed by 0.4 eV per atom on average, and a compound carries its elements' errors in proportion.", "The formation energy is relative to bcc Li, fcc Sr (ferromagnetic in r²SCAN, unlike the real metal; the moments lower that metal by about 8 meV per Sr atom), fcc Rh and F₂ molecules.", "Our list of phases has no other structure of this formula, so none was compared.", "In our tests on compounds of Rh, Ir, Pd, Pt or Au with oxygen or a halogen, the gap in r²SCAN was typically 30 to 50% narrower than HSE06's, which may itself be too wide."], "values": {"formation_energy_eV_per_atom": -2.942, "energy_above_hull_meV_per_atom": 2, "cohesive_energy_eV_per_atom": 4.51, "band_gap_eV": 2.76, "gap_is_direct": false, "least_direct_gap_eV": 2.79, "density_g_per_cm3": 4.16, "volume_Å3_per_atom": 13.82, "magnetic_order": "none", "dimensions_of_bonding": 3, "is_polar": false, "nearest_neighbours_Å": {"Rh–F": 1.98, "Li–F": 2.03, "Sr–F": 2.42}, "neighbours": {"Li": "6 F at 2.03 Å [LiF₆ octahedron, angles 82 to 93°]", "Sr": "6 F at 2.42 Å [SrF₆ octahedron, angles 84 to 97°]", "Rh": "6 F at 1.98 Å [RhF₆ octahedron, angles 84 to 93°]", "F": "1 Rh at 1.98 Å, 1 Li at 2.03 Å and 1 Sr at 2.42 Å"}, "shortest_distances_of_other_pairs_Å": {"Li–Rh": 3.01}, "lowest_mixture_of_other_formulas": [{"formula": "Sr2RhF7", "space_group": "P2_1/c", "share_of_atoms": 0.556, "formation_energy_eV_per_atom": -3.289, "structure_is_from": "the Materials Project"}, {"formula": "Li3RhF6", "space_group": "P-3c1", "share_of_atoms": 0.278, "formation_energy_eV_per_atom": -2.652, "structure_is_by_analogy": true}, {"formula": "LiRhF4", "space_group": "I4_1/a", "share_of_atoms": 0.167, "formation_energy_eV_per_atom": -2.281, "structure_is_by_analogy": true}], "energy_above_that_mixture_meV_per_atom": 2}, "structure": {"cell": {"a": 5.211, "c": 5.289}, "sites": [["Li", "1a", 0, 0, 0], ["Sr", "1d", "1/3", "2/3", 0.5], ["Rh", "1e", "2/3", "1/3", 0], ["F", "6l", 0.3407, 0.03, 0.7901]], "relaxed_in": "r²SCAN", "before_relaxation": {"source": "a calculated one from the Alexandria database", "space_group": "P312", "cell": {"a": 5.325, "c": 5.299}, "sites": [["Li", "1a", 0, 0, 0], ["Sr", "1d", "1/3", "2/3", 0.5], ["Rh", "1e", "2/3", "1/3", 0], ["F", "6l", 0.3426, 0.031, 0.7877]]}}, "notes_on_the_results": {"notes": ["Through its 6 F, Li shares edges with 3 Rh, and corners with 6 Sr. Through its 6 F, Sr shares corners with 6 Li and 6 Rh. Through its 6 F, Rh shares edges with 3 Li, and corners with 6 Sr.", "The relaxed crystal is itself among the listed phases, one from Alexandria.", "No moments survive from a start with parallel spins.", "The band gap is indirect, from M to a point near k = (0.34, 0.31, 0.24). The least direct gap lies at L. Here k is in the reciprocal axes of the conventional cell."]}, "run_times": {"relaxation_and_ground_state": ["The learned potential PET-MAD, first guess at the structure, which DFT may not use (9 atoms): 10 s on 4 vCPUs (AMD EPYC).", "r²SCAN single point, 2 runs (9 atoms): 9 s (81 k-points, spin-polarised) and 12 s (7×7×7 k-mesh) on 4 vCPUs.", "r²SCAN relaxation (9 atoms, 81 k-points, 4 steps): 5 s on 4 vCPUs (AMD EPYC 9R45).", "r²SCAN single point with band energies, 3 runs (9 atoms, 81 k-points): from 6 s (bands at 37 k-points) to 7 s (bands at 67 k-points) on 4 vCPUs, summing to 19 s.", "Together these used 3.7 vCPU-minutes."]}}